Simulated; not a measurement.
{"formula": "NiPt12Zn3", "space_group": "P4/mmm", "property": "Bader charges", "method": {"name": "r²SCAN, with Bader's analysis of the density", "program": "our DFT code", "known_error": "In our tests on over 100 crystals, our DFT code's and VASP's mean charges of an element differed by 0.01 e in the median, and by about 0.3 e at most, in perchlorates, where our DFT code's match a calculation with all the electrons."}, "notes": ["Sites are numbered by element in the order of the structure's list, and are given only where an element's atoms differ by 0.05 e or more.", "A Bader charge is not an oxidation state: in a salt it's usually smaller, and in an alloy it also counts how the atoms share the space.", "Our own script averages the atoms' charges, and gives any maximum of the density on a bond between two like atoms of a non-metal or metalloid to those atoms.", "Electrons between the atoms, as in an electride, count as an atom's unless the density has a maximum there.", "The values leave out spin–orbit coupling.", "The remaining notes are on the crystal's structure and ground state.", "r²SCAN can give a metal moments that are too large, or that the real one lacks, and can choose the wrong order."], "values": {"mean_charges_e": {"Ni": 0.56, "Pt": -0.25, "Zn": 0.81}, "charges_of_unlike_sites_e": {"Pt1": -0.18, "Pt2": -0.27, "Pt3": -0.27, "Pt4": -0.23, "Pt5": -0.27}, "mean_basin_volumes_Å3": {"Ni": 9.9, "Pt": 16.3, "Zn": 9.7}}, "structure": {"cell": {"a": 3.886, "c": 15.519}, "sites": [["Ni", "1a", 0, 0, 0], ["Pt", "1c", 0.5, 0.5, 0], ["Pt", "1d", 0.5, 0.5, 0.5], ["Pt", "2h", 0.5, 0.5, 0.2481], ["Pt", "4i", 0, 0.5, 0.1225], ["Pt", "4i", 0, 0.5, 0.3742], ["Zn", "1b", 0, 0, 0.5], ["Zn", "2g", 0, 0, 0.2495]], "relaxed_in": "r²SCAN", "starting_structure": "a calculated one from the Alexandria database"}, "ground_state": {"method": "r²SCAN", "program": "our DFT code", "energy_above_hull_meV_per_atom": 2, "magnetic_order": "antiferromagnetic"}, "run_times": {"this_property": ["Our DFT code, r²SCAN single point with Bader charges (32 atoms, 400 k-points, spin-polarised): 6.5 min on 16 vCPUs (Intel Xeon)."]}}